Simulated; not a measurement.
{"formula": "CaY2Ag2", "space_group": "P4/mbm", "property": "Bader charges", "method": {"name": "r²SCAN, with Bader's analysis of the density", "program": "our DFT code", "known_error": "In our tests on over 100 crystals, our DFT code's and VASP's mean charges of an element differed by 0.01 e in the median, and by about 0.3 e at most, in perchlorates, where our DFT code's match a calculation with all the electrons."}, "notes": ["A Bader charge is not an oxidation state: in a salt it's usually smaller, and in an alloy it also counts how the atoms share the space.", "Our own script averages the atoms' charges, and gives any maximum of the density on a bond between two like atoms of a non-metal or metalloid to those atoms.", "Electrons between the atoms, as in an electride, count as an atom's unless the density has a maximum there."], "structure": {"cell": {"a": 8.419, "c": 3.802}, "sites": [["Ca", "2a", 0, 0, 0], ["Y", "4h", 0.1573, 0.6573, 0.5], ["Ag", "4g", 0.3691, 0.8691, 0]], "relaxed_in": "r²SCAN", "starting_structure": "a calculated one from the Alexandria database"}, "values": {"mean_charges_e": {"Ca": 1.2, "Y": 1.41, "Ag": -2.01}, "mean_basin_volumes_Å3": {"Ca": 17.4, "Y": 20.9, "Ag": 37.8}}, "ground_state": {"method": "r²SCAN", "program": "our DFT code", "energy_above_hull_meV_per_atom": 55, "magnetic_order": "none"}, "run_times": {"this_property": ["Our DFT code, r²SCAN single point with Bader charges (10 atoms, 350 k-points): 29 s on 4 vCPUs (AMD EPYC)."]}}